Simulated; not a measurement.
{"property": "XPS core-level shifts at a defect", "host": "zinc-blende ZnSe", "formula": "ZnSe", "space_group": "F-43m", "defect": "a vacancy of Se", "symbol": "v_Se(+2)", "charge": 2, "series": ["Core-level shifts of the host's atoms around native defects in zinc-blende ZnSe"], "method": "Every value is calculated by DFT, and not measured, in the plane-wave PAW program VASP 6.6.1. The cell has 216 sites, on a lattice from r²SCAN in our DFT code, with one mean-value k-point, a cutoff of 320 eV, a finer grid for the density than usual and the PAW files Se_GW and Zn. The start is the lowest state of this charge in an earlier search of many sites, shapes and spins, in r²SCAN and HSE06. Its relaxation is in the meta-GGA r²SCAN, as a closed shell. That state's bonds, charges and core levels are used to choose at most three atoms, within 5.5 Å of the defect. On that structure, r²SCAN, the screened hybrid HSE06 and the GGA PBEsol give each one's binding energy as the difference of two total energies (ΔSCF), without and with a whole core hole. Its electron leaves the cell, the valence electrons relax, and the atoms and the other core electrons are held. The hole has no spin, and there is no spin–orbit coupling. Such an energy holds a constant of the PAW file, so only its shift is given, from a reference in the same supercell. Our own code aligns each cell with the perfect one by its far atoms' core levels, and takes out the potential of a charged defect's images, as Kumagai and Oba's point charges (Phys. Rev. B 89, 195205) in the crystal's calculated static permittivity. Bader charges are from critic2, with the smooth valence density summed in the whole density's basins, so they can differ from all-electron ones. The warm-ups start from neutral atoms' density, which in a charged cell draws a harmless warning from VASP's mixer (BRMIX).", "definitions": "A positive shift is to a higher binding energy. It's that between two peaks of one sample, with one Fermi level, in the limit of few defects. A defect that moves the Fermi level also moves all the peaks together, which isn't counted. A charged defect's own potential is counted, with no screening by free carriers or by a nearby defect of the other sign. The initial-state part is from the Kohn–Sham core level in the ground state, and the screening part is the rest, which is negative where the electrons screen the hole better than at the reference. The final state is the one that an SCF with a closed shell reached, and there are no satellites, widths or intensities. Few atoms lie beside a dilute defect, so a shift doesn't show that its peak could be seen. A small v is a vacancy.", "lab_check": "This method missed its lab check, whose mark was a mean miss of 25%. On 36 shifts of a host's atom with one or two known bonds changed, r²SCAN's mean miss was 0.63 eV, or 56% of the measured shifts' mean size (59% in HSE06 and 52% in PBEsol). Of the 34 that were measured at 0.3 eV or more, it gave 33 the right sign and 1 almost no shift, but it gave the smaller shift of Si–H in silicon the wrong sign. All are lines of O, C, Si, Ge or As, so no metal's line was checked, and none was measured at a lone defect in a bulk crystal. They are of the same bond at a surface, at an interface or in a film, where its strain, screening and charge differ. Our shift was too large in 13 of the 14 where our defect was charged (mostly O–H), and too small in 15 of the 22 where it was neutral. On 6 shifts between two forms of a guest, mostly in heavily doped or implanted samples, r²SCAN's mean miss was 2.55 eV (89%), with every sign right. Most of that miss is from two shifts in SiO₂ between forms of opposite charge, which it made about 2.5 times too large.", "known_error": "In our tests in r²SCAN, a cell about twice as large moved 35 shifts at 16 charged defects by a mean 0.02 eV (1.5% of their mean size) and at most 0.08, and 12 shifts at 6 neutral ones by a mean 0.04 eV (6%) and at most 0.15, at a deep defect in silicon. A cutoff of 600 eV with harder PAW files for the light elements moved 20 shifts by a mean 0.01 eV (0.7%). Like atoms' core levels in the perfect cells differ by up to 0.04 eV, and mostly by under 0.01, so a shift of under 0.1 eV means little. Searching 61 defects again, with three times the random moves, found a lower state at 7 of their 183 stable charges (4%).", "lines": [{"line": "Zn 2p", "atom": "Zn2", "which": "the Zn whose bonds the defect changes most, or one of several such, which is on or near a site of its own, 3.1 Å from the nearest part of the defect", "neighbours_in_r²SCAN": "3 Se at 2.37 Å", "Bader_charge_in_r²SCAN_e": 0.77, "against": "the line of Zn in the perfect crystal", "shift_eV": {"r²SCAN": 1.2, "HSE06": 1.24, "PBEsol": 1.12}, "agreement_between_methods": "The three methods agree on the sign. They span 0.12 eV, or 10% of their mean size.", "parts_in_r²SCAN_eV": {"initial_state": 1.15, "screening": 0.05}, "alignment_and_images_included_in_r²SCAN_eV": 0.44, "reference_sites_in_r²SCAN": [{"neighbours": "4 Se at 2.45 Å", "Bader_charge_e": 0.8}]}, {"line": "Se 3d", "atom": "Se15", "which": "of the Se at and around the defect, the one with the largest initial-state shift, which is on or near a site of its own, 4.0 Å from the nearest part of the defect", "neighbours_in_r²SCAN": "4 Zn at 2.37 to 2.49 Å", "Bader_charge_in_r²SCAN_e": -0.79, "against": "the line of Se in the perfect crystal", "shift_eV": {"r²SCAN": 0.76, "HSE06": 0.78, "PBEsol": 0.72}, "agreement_between_methods": "The three methods agree on the sign. They span 0.06 eV, or 8% of their mean size.", "parts_in_r²SCAN_eV": {"initial_state": 0.76, "screening": 0.0}, "alignment_and_images_included_in_r²SCAN_eV": 0.43, "reference_sites_in_r²SCAN": [{"neighbours": "4 Zn at 2.45 Å", "Bader_charge_e": -0.8}]}], "structure_in_r²SCAN": {"shape": "A 4-fold site of Se is empty.", "largest_force_eV_per_Å": 0.02, "triplet_above_the_closed_shell_at_this_structure_and_k_point_eV": 2.35, "nearest_and_most_shifted_atoms": {"columns": "atom, x, y and z (Å from the defect's middle), Bader charge (e), and initial-state shift (eV; Se 3d and Zn 2p) from its own site in the perfect crystal, or for one of the defect's own atoms from its reference", "rows": ["Zn1 -1.765 -1.769 -1.766 +0.77 +1.15", "Zn2 1.769 1.765 -1.766 +0.77 +1.15", "Zn3 -1.769 1.766 1.768 +0.77 +1.15", "Zn4 1.771 -1.770 1.771 +0.77 +1.15", "Se5 -2.852 0.035 -2.852 -0.79 +0.76", "Se6 0.036 2.854 2.852 -0.79 +0.76", "Se7 -0.034 2.853 -2.852 -0.79 +0.76", "Se8 -0.035 -2.854 2.853 -0.79 +0.75", "Se9 0.038 -2.853 -2.854 -0.79 +0.76", "Se10 2.854 0.036 2.854 -0.79 +0.76", "Se11 -2.854 -2.854 0.036 -0.79 +0.76", "Se12 2.854 -0.036 -2.854 -0.79 +0.76", "Se13 2.855 2.853 0.036 -0.79 +0.76", "Se14 -2.855 -0.036 2.855 -0.79 +0.75", "Se15 -2.855 2.855 -0.035 -0.79 +0.76", "Se16 2.855 -2.855 -0.034 -0.79 +0.76"]}, "primitive_cell_Å": ["2.8333 -2.8333 0.0000", "-2.8333 0.0000 -2.8333", "2.8333 2.8333 0.0000"], "supercell_matrix": [[-3, 0, 3], [-3, 0, -3], [-3, -6, -3]], "nearest_image_Å": 17}, "run_times": ["r²SCAN relaxation in VASP, with core levels and a triplet's single point (215 atoms): 2,518 s on 16 vCPUs (Intel Xeon).", "r²SCAN relaxation of the perfect cell in VASP, with core levels (216 atoms): 1,270 s on 16 vCPUs (AMD EPYC).", "r²SCAN single point in VASP, and its Bader charges in critic2, 2 runs (215 to 216 atoms): 962 to 1,583 s each on 16 vCPUs (AMD EPYC).", "r²SCAN single points without a core hole and with each, in VASP, from a semilocal warm-up, 3 runs (215 to 216 atoms): 1,303 to 3,461 s each on 16 vCPUs (AMD EPYC, Intel Xeon).", "HSE06 single point without a core hole, in VASP, from a semilocal warm-up, 2 runs (215 to 216 atoms): 4,457 to 6,090 s each on 16 vCPUs (Intel Xeon).", "HSE06 single point with a core hole, in VASP, from a semilocal warm-up, 4 runs (215 to 216 atoms): 4,850 to 6,619 s each on 16 vCPUs (AMD EPYC, Intel Xeon).", "PBEsol single points without a core hole and with each, in VASP, from a semilocal warm-up, 3 runs (215 to 216 atoms): 960 to 1,721 s each on 16 vCPUs (AMD EPYC, Intel Xeon).", "PBEsol single point without a core hole, in VASP, from a semilocal warm-up (216 atoms): 450 s on 16 vCPUs (AMD EPYC)."]}